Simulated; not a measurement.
{"formula": "RuIr5Ga4", "space_group": "P4/mmm", "property": "optical response and colour of a metal", "method": {"name": "r²SCAN", "program": "dft", "known_error": "In our tests on 21 metals, its reflectance near 633 nm missed the measured one by 4 percentage points in the median, but by 19 to 28 in copper, TiN and AuAl₂, and in an earlier test by 38 in VN."}, "notes": ["The spectrum is that of independent particles, without local fields or spin–orbit coupling. The free electrons' damping isn't calculated, but taken as 0.1 eV. The transitions between bands are smeared by 0.1 eV, and their lifetimes, which would smooth peaks and dips, are left out.", "A reflectance is a flat surface's at normal incidence, and the colour is that of its mirror reflection in daylight. They and ε are means over polarisations. The film is free-standing and has that mean ε, and the sunlight is AM1.5G. The sphere is far smaller than the wavelength, and a value for a range is a mean over photon energy. The dip is the lowest clear local minimum from 390 to 750 nm, and its place is only rough.", "The lowest plasmon is taken as the first energy at which ε₁ rises through zero with an ε₂ under 2, or under 5 if that zero is sharp."], "structure": {"cell": {"a": 2.84, "c": 17.252}, "sites": [["Ru", "1a", 0, 0, 0], ["Ir", "1d", 0.5, 0.5, 0.5], ["Ir", "2h", 0.5, 0.5, 0.1048], ["Ir", "2h", 0.5, 0.5, 0.3044], ["Ga", "2g", 0, 0, 0.2063], ["Ga", "2g", 0, 0, 0.4022]], "relaxed_in": "r²SCAN", "starting_structure": "a calculated one from the Alexandria database"}, "values": {"unscreened_plasma_energy_of_free_electrons_eV": 5.46, "least_unscreened_plasma_energy_over_polarisations_eV": 5.36, "polarisation_of_plasmon_and_onset": "none, as they are those of the mean ε", "lowest_plasmon_eV": null, "interband_onset_eV": null, "reflectance_percent": {"450 nm": 50, "550 nm": 56, "633 nm": 62, "650 nm": 62}, "permittivity_at_633_nm": {"ε1": -7.1, "ε2": 20}, "dip_in_reflectance": {"wavelength_nm": 440, "reflectance_percent": 50}, "interband_ε2": {"0.5 eV": 155, "0.75 eV": 73, "1 eV": 33, "1.25 eV": 22, "1.5 eV": 23, "2 eV": 19, "3 eV": 16, "5 eV": 7.0}, "plasmonic_quality_−ε1/ε2_at_633_nm": 0.35, "colour_CIELAB": {"L*": 80, "a*": 2, "b*": 7, "C*": 7}, "sunlight_absorbed_by_an_opaque_piece_percent": 34, "daylight_through_a_10_nm_film_percent": 26, "width_of_hyperbolic_range_eV": 0.0, "absorption_of_a_small_sphere_in_water_um2_per_um3": {"400 to 700 nm": 15, "700 to 1350 nm": 4.5}, "mean_interband_ε2_from_800_to_2500_nm": 54}, "ground_state": {"method": "r²SCAN", "program": "dft", "energy_above_hull_meV_per_atom": 88, "magnetic_order": "none"}, "notes_on_the_results": {"notes": ["The free electrons' plasma energy is 5.46 eV (5.5 across c and 5.4 along c). The mean ε₁ first rises through zero at 2.63 eV, but with an ε₂ of 15 that is too damped to count as a plasmon. The mean ε has no plasmon up to 24 eV.", "The mean ε₂ of the transitions between bands is already over 1 at 0.3 eV, the lowest energy that is looked at, so no onset is given.", "At 633 nm, by axis, ε is −3.0 + 21i across c and −15 + 18i along c. Depending on the polarisation, it reflects 57% across c and 72% along c, a contrast of 14 points by the unrounded values.", "The absorption of a small sphere of it in water has no strong, clear peak between 0.5 and 5 eV, but rises to 65 μm² per μm³ by 5 eV. The sphere's plasmon needs ε₁ near −3.5 and a small ε₂.", "From 2.43 eV to 2.98 eV, ε₁ is negative for one polarisation and positive for another, and that is the widest of several such stretches. But to count as hyperbolic it has to be larger in size than ε₂ in both, and no such range is 0.05 eV wide. Within that stretch it comes nearest at 2.72 eV, where ε is 2.8 + 17i across c and −3.7 + 12i along c."]}, "run_times": {"this_property": ["r²SCAN single point with independent-particle optics (10 atoms, 484 k-points, 242-point k-mesh for the optics, 154 bands, k·p interpolation between the k-points): 3.3 min on 4 vCPUs (Intel Xeon)."]}}